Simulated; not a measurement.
{"formula": "C6H4Au2Cl6N2S2", "space_group": "C2/c", "property": "Mössbauer parameters", "of": {"nucleus": "197Au"}, "method": {"name": "r²SCAN+rVV10", "program": "dft", "known_error": "Those of linear gold(I) were 11 to 38% too small, and those of square-planar gold(III) up to 1.9 mm/s off, most of all where the measured one is near zero."}, "notes": ["Spin–orbit coupling is left out, which can move the gradients at and beside Au. In our tests it moved some heavy elements' by next to nothing, and Bi's in Bi₂Se₃ by over half."], "caution": "The crystal's structure or ground state is in some doubt; see the notes after the results.", "values": {"sites": {"Au1": {"isomer_shift_mm_per_s": null, "quadrupole_splitting_mm_per_s": 0.58, "Vzz_1e21_V_per_m2": 5.44, "asymmetry": 0.22, "Vzz_axis": "at 90° to its shortest bond (to Cl)"}, "Au2": {"isomer_shift_mm_per_s": null, "quadrupole_splitting_mm_per_s": 1.21, "Vzz_1e21_V_per_m2": 11.4, "asymmetry": 0.22, "Vzz_axis": "at 87° to its shortest bond (to N)"}}}, "structure": {"cell": {"a": 9.18, "b": 16.217, "c": 10.536, "beta": 94.53}, "sites": [["Au", "4c", 0.25, 0.25, 0], ["Au", "4e", 0, 0.2428, 0.25], ["C", "8f", 0.0737, 0.0702, 0.2788], ["C", "8f", 0.1654, 0.0078, 0.3186], ["C", "8f", 0.2292, 0.3553, 0.648], ["N", "8f", 0.136, 0.1473, 0.2999], ["H", "8f", 0.1448, 0.0577, 0.8172], ["H", "8f", 0.1626, 0.3014, 0.6252], ["S", "8f", 0.1713, 0.4531, 0.62], ["Cl", "8f", 0.0314, 0.1882, 0.9336], ["Cl", "8f", 0.1501, 0.3768, 0.9508], ["Cl", "8f", 0.1661, 0.3407, 0.3154]], "relaxed_in": "r²SCAN+rVV10", "starting_structure": "a measured one from the Crystallography Open Database"}, "ground_state": {"method": "r²SCAN+rVV10", "program": "dft", "energy_above_hull_meV_per_atom": 163, "magnetic_order": "none"}, "notes_on_the_results": {"notes": ["The parameters are for atoms at rest. Velocities are for the γ ray of 77.3 keV. The splitting has the sign of eQVzz, for the ground level's tabulated quadrupole moment Q of +547 mb (Stone, IAEA, INDC(NDS)-0833, 2021). A site's number counts its element's sites in the structure's order.", "At Au1 the isomer shift comes out as +0.83 mm/s.", "At Au2 the isomer shift comes out as +1.46 mm/s.", "By Löwdin's projections in the DFT code, Au1's d orbitals hold 9.24 electrons, and dxy + dx²−y² − (dxz + dyz)/2 − dz² is −0.59, with z along the axis of Vzz; Au2's d orbitals hold 9.14 electrons, and dxy + dx²−y² − (dxz + dyz)/2 − dz² is −0.63, with z along the axis of Vzz. These counts move charge from anions to cations, so they compare only between sites with like neighbours, and to about 0.03 electron. A positive imbalance makes Vzz more positive, but uneven p orbitals, which aren't counted, often outweigh it.", "The isomer shift is against a source in Pt, from the density at the nucleus by a straight line that is fitted to the measured shifts of 12 sites. It misses those by nearly a fifth of their range, so the shift isn't given as a value.", "The remaining notes are on the crystal's structure and ground state.", "In our tests on crystals of molecules, so narrow a gap in r²SCAN+rVV10 was typically 25 to 40% narrower than HSE06's."]}, "run_times": {"this_property": ["r²SCAN+rVV10 single point with electric field gradients (44 atoms, 60 k-points): 3.4 min on 4 vCPUs (Intel Xeon).", "r²SCAN+rVV10 single point (44 atoms, 60 k-points): 39 s on 16 vCPUs (AMD EPYC).", "Together these used 24 vCPU-minutes."]}}